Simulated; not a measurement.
{"formula": "AgCrTeF2", "space_group": "P4/mmm", "property": "relaxed structure and formation energy", "method": {"name": "r²SCAN", "program": "dft", "known_error": "On oxides and halides in our tests, it missed measured formation enthalpies by 0.07 eV per atom and volumes by 1% on average. Its competing phases and elements may have used any of our builds. Put on one zero, their energies agreed within 0.13 meV per atom in nine of ten, but about one magnetic run in fifty ended in another state."}, "notes": ["A learned potential took the relaxation's first steps, and DFT finished it. No distortion of lower symmetry was looked for, except any that an order of spins or orbitals brings, so the crystal may be unstable against one.", "The values with spin–orbit coupling rest on a further run, with no atom moved and the spins started along c. All the others leave it out.", "The hull is built from a list of measured and predicted phases of these elements, in the same method. Most of those were relaxed by a learned potential and then loosely by DFT, which in a few left the potential's cell as it was.", "In our tests the cohesive energies of 22 transition metals missed by 0.4 eV per atom on average, and a compound carries its elements' errors in proportion.", "The states at the Fermi level are averaged over about 0.1 eV.", "Our list of phases has no other structure of this formula, so none was compared.", "Without a U, r²SCAN can turn an insulating oxide or halide with moments into a metal.", "r²SCAN can give a metal moments that are too large, or that the real one lacks, and can choose the wrong order."], "structure": {"cell": {"a": 3.929, "c": 5.833}, "sites": [["Ag", "1a", 0, 0, 0], ["Cr", "1d", 0.5, 0.5, 0.5], ["Te", "1c", 0.5, 0.5, 0], ["F", "2e", 0, 0.5, 0.5]], "relaxed_in": "r²SCAN", "before_relaxation": {"source": "a calculated one from the Alexandria database", "space_group": "P4/mmm", "cell": {"a": 3.991, "c": 6.135}, "sites": [["Ag", "1a", 0, 0, 0], ["Cr", "1d", 0.5, 0.5, 0.5], ["Te", "1c", 0.5, 0.5, 0], ["F", "2e", 0, 0.5, 0.5]]}}, "values": {"formation_energy_eV_per_atom": -1.653, "energy_above_hull_meV_per_atom": 113, "cohesive_energy_eV_per_atom": 3.73, "band_gap_eV": 0.0, "states_at_fermi_level_per_eV_per_atom": 0.15, "unenhanced_sommerfeld_coefficient_mJ_per_K2_per_mol_of_atoms": 0.36, "density_g_per_cm3": 6.0, "volume_Å3_per_atom": 18.01, "magnetic_order": "antiferromagnetic", "kind_of_order_is_decided_in_this_method": true, "net_moment_μB_per_formula_unit": 0.0, "formation_energy_with_spin_orbit_eV_per_atom": -1.648, "band_gap_with_spin_orbit_eV": 0.0, "states_at_fermi_level_with_spin_orbit_per_eV_per_atom": 0.16, "dimensions_of_bonding": 3, "is_polar": false, "nearest_neighbours_Å": {"Cr–F": 1.96, "Ag–Te": 2.78}, "neighbours": {"Ag": "4 Te at 2.78 Å [AgTe₄ square]", "Cr": "4 F at 1.96 Å and 2 Te at 2.92 Å [CrF₄Te₂ octahedron]", "Te": "4 Ag at 2.78 Å and 2 Cr at 2.92 Å", "F": "2 Cr at 1.96 Å (180° apart)"}, "shortest_distances_of_other_pairs_Å": {"Ag–Ag": 3.93, "Cr–Cr": 3.93}, "lowest_mixture_of_other_formulas": [{"formula": "CrF3", "space_group": "R-3c", "share_of_atoms": 0.533, "formation_energy_eV_per_atom": -3.105, "structure_is_from": "the Materials Project"}, {"formula": "AgCr2Te4", "space_group": "Fd-3m", "share_of_atoms": 0.233, "formation_energy_eV_per_atom": -0.382, "structure_is_from": "the Materials Project"}, {"formula": "Ag2Te", "space_group": "P2_1/c", "share_of_atoms": 0.2, "formation_energy_eV_per_atom": -0.103, "structure_is_from": "our own calculations"}, {"formula": "Ag", "share_of_atoms": 0.033}], "energy_above_that_mixture_meV_per_atom": 113}, "notes_on_the_results": {"notes": ["Through its 4 Te, Ag shares edges with 4 Ag, and corners with 4 Ag (Ag–Te–Ag 180°) and 8 Cr. Through its 2 Te and 4 F, Cr shares corners with 8 Ag and 6 Cr (Cr–F/Te–Cr 180°).", "The formation energy is relative to fcc Ag, antiferromagnetic bcc Cr, trigonal Te and F₂ molecules."]}, "run_times": {"relaxation_and_ground_state": ["The learned potential PET-OMat, first guess at the structure, which DFT may not use (5 atoms): 11 s on 4 vCPUs (AMD EPYC).", "r²SCAN single point, 14 runs: from 4 s (5 atoms, 384 k-points, light settings) to 17 s (10 atoms, 192 k-points, spin-polarised, light settings) on 4 vCPUs (AMD EPYC), summing to 2.0 min.", "r²SCAN single point, 6 runs (spin-polarised): from 8 s (20 atoms, 96 k-points, light settings) to 12 s (20 atoms, 250 k-points) on 16 vCPUs (AMD EPYC), summing to 60 s.", "r²SCAN relaxation (5 atoms, 392 k-points, spin-polarised, 5 steps): 15 s on 4 vCPUs (AMD EPYC).", "r²SCAN relaxation, 4 runs (spin-polarised, 5 steps): from 10 s (5 atoms, 972 k-points) to 34 s (20 atoms, 250 k-points) on 16 vCPUs (AMD EPYC), summing to 79 s.", "r²SCAN single point with band energies (10 atoms, 490 k-points, bands at 138 k-points, spin-polarised): 17 s on 16 vCPUs (AMD EPYC).", "r²SCAN single point with density of states (10 atoms, 108 k-points, 864-point k-mesh for the density of states, spin-polarised): 9 s on 16 vCPUs (AMD EPYC).", "r²SCAN+SOC single point with density of states (10 atoms, 108 k-points, 864-point k-mesh for the density of states): 26 s on 16 vCPUs (AMD EPYC).", "Together these used 61 vCPU-minutes."]}}